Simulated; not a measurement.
{"material": "amorphous Al₅₇Si₃₆P₇ oxide", "nominal_atomic_percent": {"Al": 20.73, "O": 63.64, "P": 2.55, "Si": 13.09}, "how_its_cells_were_made": "The learned potential PET-MAD-S 1.6 cooled 6 melts of about 99 atoms (starting temperature 3800 to 4400 K) at 84 to 97 K/ps, with its pressure corrected to DFT's, to 45% of their starting temperature, and then to 300 K in a few ps. VASP, in r²SCAN+rVV10 without spin, then relaxed each glass's atoms and volume at 0 K. Springs kept the hot anions from pairing. So fast a quench leaves more disorder than a real glass has, and the composition may really crystallise or unmix.", "cell": "Number 6 of 6. One cell's values scatter about the glass's.", "atoms_in_the_cell": {"Al": 20, "O": 61, "P": 2, "Si": 13}, "structure": {"method": "A learned potential's quench, last relaxed in r²SCAN+rVV10 by our DFT code.", "cubic_cell_side_angstrom": 10.64, "positions_angstrom": {"Al": [[6.82, 2.79, 1.55], [2.72, 1.06, 4.22], [10.0, 2.37, 1.25], [1.4, 5.5, 9.64], [9.55, 10.35, 8.7], [8.22, 2.39, 9.44], [3.87, 0.48, 9.13], [9.41, 0.17, 5.87], [8.51, 5.66, 6.0], [7.25, 1.26, 6.73], [1.34, 1.1, 6.99], [4.19, 6.96, 5.04], [6.72, 0.4, 0.15], [7.83, 1.67, 3.75], [1.64, 7.34, 3.56], [6.13, 7.04, 7.69], [8.14, 8.64, 7.12], [5.95, 4.09, 4.62], [2.68, 9.07, 6.21], [9.49, 7.37, 9.83]], "O": [[3.06, 8.5, 9.81], [7.43, 9.73, 1.05], [9.11, 8.61, 8.61], [4.62, 6.54, 6.8], [10.3, 0.44, 4.42], [7.1, 4.51, 1.2], [5.28, 10.05, 9.97], [8.48, 2.02, 2.14], [4.38, 1.05, 3.89], [4.38, 8.88, 5.52], [2.77, 8.07, 2.4], [9.59, 5.4, 1.7], [10.54, 0.17, 7.25], [7.81, 6.83, 7.18], [1.81, 0.17, 3.01], [4.51, 1.98, 8.53], [2.24, 0.15, 5.75], [2.48, 7.49, 5.1], [6.77, 2.21, 10.45], [6.91, 0.18, 3.75], [3.96, 9.93, 7.7], [8.36, 1.65, 5.44], [6.35, 8.73, 7.09], [9.95, 10.27, 2.0], [9.03, 9.0, 5.58], [0.37, 1.48, 0.12], [5.0, 3.15, 6.07], [2.9, 4.55, 6.74], [7.04, 5.04, 5.42], [9.13, 3.43, 0.02], [2.95, 5.89, 8.96], [0.75, 2.73, 6.7], [2.96, 0.44, 0.05], [0.71, 9.81, 9.65], [0.3, 8.59, 3.77], [8.45, 0.62, 9.73], [0.57, 4.37, 8.61], [1.13, 5.79, 3.16], [9.44, 6.57, 4.84], [8.59, 5.9, 9.94], [8.19, 10.52, 7.27], [4.89, 7.21, 3.42], [4.8, 7.79, 0.96], [0.37, 3.3, 2.3], [0.65, 7.16, 9.5], [5.8, 1.17, 1.63], [2.58, 2.73, 4.76], [9.53, 8.14, 0.7], [1.36, 5.09, 0.63], [8.44, 8.38, 3.07], [5.51, 7.42, 9.23], [4.8, 9.56, 2.59], [4.3, 4.94, 4.56], [5.15, 4.56, 8.26], [6.96, 2.61, 7.81], [5.76, 0.56, 6.31], [1.69, 8.51, 7.5], [6.56, 2.97, 3.46], [9.47, 2.59, 8.2], [2.06, 1.07, 8.57], [9.67, 4.56, 6.68]], "P": [[10.44, 3.59, 7.55], [4.3, 8.16, 2.37]], "Si": [[8.53, 4.91, 0.58], [0.5, 4.88, 1.98], [1.5, 0.64, 10.09], [5.5, 0.35, 3.01], [5.17, 9.78, 6.64], [4.68, 8.47, 10.1], [5.38, 3.02, 7.75], [8.77, 9.15, 1.64], [3.51, 3.78, 5.46], [3.82, 5.4, 7.77], [0.34, 10.27, 3.24], [1.6, 8.47, 9.09], [9.39, 8.04, 4.29]]}}, "density": {"method": "The volume that VASP's r²SCAN+rVV10 gave after the learned potential's quench.", "known_error": "It was 4% from the measured density (root mean square) in 45 oxide glasses and dense films.", "g_per_cm3": 2.68}, "thermal_conductivity": {"method": "Calculated by the harmonic theory of Allen and Feldman, in r²SCAN+rVV10 without spin, by our plane-wave PAW DFT code. That relaxed the cell's atoms again at its volume, to 0.003 eV/Å, and found its force constants by perturbation theory, at 500 eV and Γ. They were interpolated to 4×4×4 wavevectors, with the long-ranged forces of the Born charges. A mode's diffusivity sums its couplings to the others by the heat flux, and we gave that sum's delta function a Gaussian's standard deviation of 1.6 meV, which is four spacings of the lower half of the modes. The modes have Bose–Einstein statistics, and the structure is frozen at every temperature. Anharmonicity, the long free paths of sound waves, any electrons' heat and a film's interfaces are left out.", "known_error": "It usually reads low, and it failed its check on films. For about 55 bulk oxide glasses at room temperature, it gave a median 0.8 of the measured value, and 0.65 to 1.1 for eight in ten. About a quarter of those were measured as diffusivities, which we multiplied by our own heat capacities. For 19 oxide and nitride films the median was 0.8 too, but that range was 0.5 to 1.6, and it predicted the changes between one laboratory's films no better than assuming none. In–Zn and In–Ga–Zn oxides read 0.45 to 0.75, and no oxide of Hf or Zr could be checked. Other temperatures are nearly unchecked, and the cold values can be much lower still, as Si₃N₄'s was at 100 K.", "at_300_k_w_per_m_k": 0.96, "along_x_y_and_z_at_300_k_w_per_m_k": [0.908, 0.993, 0.978], "by_temperature_w_per_m_k": {"100 K": 0.423, "150 K": 0.621, "200 K": 0.768, "250 K": 0.878, "300 K": 0.96, "400 K": 1.07, "500 K": 1.14, "600 K": 1.18}}, "dielectric_response": {"method": "Perturbation theory in r²SCAN+rVV10 by our DFT code, on a shifted 2×2×2 mesh, with the ions' part from the harmonic modes at Γ. One soft mode can dominate that part in a cell.", "known_error": "These weren't themselves checked against measurements. In 356 oxide cells both constants were a median 2% above those of a method in VASP, whose static constant erred by about 25% against measured oxides. That one was 1.6 to 1.8 times too high for five of nine films with much La or Zr, and only 0.4 to 0.6 of the four highest measured constants, those of Nb₂O₅, SrTa₂O₆, LaLuO₃ and a bismuth borate.", "electronic_dielectric_constant": 2.46, "static_dielectric_constant": 5.91, "mean_born_charges_e": {"Al": 2.74, "O": -1.68, "P": 3.71, "Si": 3.11}}, "run_times": ["r²SCAN+rVV10 relaxation, perturbation theory with a field and Allen–Feldman sums in our DFT code (96 atoms): 344 s on 16 vCPUs (AMD EPYC)."]}